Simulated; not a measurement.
{"formula": "Tl6PbCl8", "space_group": "R-3", "property": "effective masses", "method": {"name": "r²SCAN+rVV10 without spin–orbit coupling or phonons, as the bare bands' conductivity masses, averaged over each edge's carriers at 300 K", "program": "The DFT code and BoltzTraP2 26.3.1", "known_error": "Without spin–orbit coupling, masses in compounds of Tl, Pb, Bi, Po or At can be far off, and in our tests on two lead chalcogenides were about four times the measured ones or more."}, "notes": ["A carrier's mass is the harmonic mean over directions.", "The distance to the next band is the least at one k-point, among the states within 0.1 eV of the edge.", "Spin–orbit coupling on its heavy atoms can change the masses markedly.", "Coordinates of k are in the reciprocal axes of the conventional cell.", "The remaining notes are on the crystal's structure and ground state.", "Without spin–orbit coupling, the gap in r²SCAN+rVV10 of a halide of Tl or Pb is typically about 10% too narrow.", "With spin–orbit coupling a gap in r²SCAN+rVV10 is usually too narrow, so it needn't be nearer the real one than the gap without."], "structure": {"cell": {"a": 9.352, "c": 18.593}, "sites": [["Tl", "18f", 0.0148, 0.4043, 0.92], ["Pb", "3a", 0, 0, 0], ["Cl", "6c", 0, 0, 0.33], ["Cl", "18f", 0.0018, 0.2545, 0.0866]], "relaxed_in": "r²SCAN+rVV10", "starting_structure": "a calculated one from the Alexandria database"}, "values": {"electron_mass_mₑ": 1.2, "electron_masses_by_direction_mₑ": {"in the ab plane": 1.7, "along c": 0.8}, "electron_density_of_states_mass_mₑ": 4.0, "effective_density_of_conduction_states_at_300_K_per_cm3": 2e+20, "conduction_bottom_at": "near k = (0.59, −0.37, 0.81)", "distance_to_the_next_conduction_band_eV": 0.0, "hole_mass_mₑ": 1.9, "hole_masses_by_direction_mₑ": {"in the ab plane": 1.9, "along c": 2.1}, "hole_density_of_states_mass_mₑ": 5.7, "effective_density_of_valence_states_at_300_K_per_cm3": 3.4e+20, "valence_top_at": "near k = (0.41, 0.13, 0.26)", "distance_to_the_next_valence_band_eV": 0.1}, "ground_state": {"method": "r²SCAN+rVV10", "program": "dft", "energy_above_hull_meV_per_atom": 42, "magnetic_order": "none"}, "run_times": {"this_property": ["r²SCAN+rVV10 single point with band energies, 6 runs (15 atoms, 3×3×3 k-mesh): from 5 s (bands at 23 k-points) to 39 s (bands at 320 k-points) on 16 vCPUs, summing to 2.4 min.", "r²SCAN+rVV10 single point with band energies (15 atoms, 3×3×3 k-mesh, bands at 2 k-points): 15 s on 4 vCPUs (Intel Xeon).", "BoltzTraP2, band interpolation and Boltzmann transport (15 atoms, 7 bands, 482 irreducible k-points): 15 s on 4 vCPUs (AMD EPYC).", "Together these used 41 vCPU-minutes."]}}